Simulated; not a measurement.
{"title": "A matched pair for the selective deposition of Ru: RuCp₂, with no inhibitor, on Pt(111) and on SiO₂", "precursor": "RuCp₂ [bis(cyclopentadienyl)ruthenium]", "co-reactant": "H₂ [hydrogen]", "series": ["Selective deposition: RuCp₂ [bis(cyclopentadienyl)ruthenium], with no inhibitor, on two surfaces. The first is each member in turn, and the second is amorphous SiO₂ with 4.1 OH per nm²", "Selective deposition: each precursor, with no inhibitor, on two surfaces. The first is bare Pt(111), and the second is amorphous SiO₂ with 4.1 OH per nm²"], "method": "Plane-wave PAW DFT, on periodic slabs. Learned potentials quenched any glass and proposed the poses and paths, and r²SCAN+rVV10 refined the lowest, so it gives the structures, bond lengths and charges. The other functionals' energies are single points on those structures, with hybrids only where the slab has a gap. A lower pose or path may exist, and only a few sorts of first reaction were searched.", "known_errors": "Such calculations failed our test of whether they predict a measured selectivity. A kinetic rule, which we fixed beforehand, turned their energies into a call of growth on one surface, on the other, or with no selectivity. It was right for 22 of 50 published cases (44%), where always saying “no selectivity” is right for 25. Of the 25 selective cases it got 6 and had 3 backwards, and it called 9 of the other 25 selective. Where all the functionals agreed it was right for 19 of 38. On 24 further cases it got 11, as does that same guess. This tests the slabs, the energies and that rule together, and says nothing of any one energy's accuracy. The simpler comparisons of rates that are given here weren't tested themselves, and neither they nor the methods' agreement should be read as a forecast of whether or where a film grows. Each surface is one small, ideal patch, which is taken to stay as it is. A rate is that of the most reactive site that was found, however scarce, so a face with few such sites can seem as reactive as one with many. Steps, grain boundaries, dirt, later reactions, the precursor's decomposition in the gas and the growth of nuclei are left out, so a ratio of first steps' rates isn't a film's selectivity. This method's transition states missed our check against measurements: r²SCAN+rVV10 put 18 of 19, mostly of small molecules on silicon and metals, lower against the gas than experiments do, and was off by 0.38 eV on average (76% of their mean size, or 3.7 decades in a rate at 250 °C), and rev-vdW-DF2 by 0.30 eV (59%). A second check judged r²SCAN+rVV10's mean errors by pass marks that we fixed beforehand. Its measurements are mostly of small molecules, and its desorptions mostly of weakly bound ones, near 200 K. The 55 free-energy barriers to desorption from metals were 22% off, mostly too high, which passes, but is no better than guessing one value for all (rev-vdW-DF2 was 30% off, mostly too low, and misses). Without Au and Ag r²SCAN+rVV10's error is 32%, which would miss. The 31 on bare oxides and graphite were 18% off, which passes (rev-vdW-DF2 was 29% off, and misses). The 20 prefactors of desorption were 1.5 decades off, mostly too high, which only just passes, but is no better than guessing one value for all. The 16 free-energy barriers to a first reaction on metals were 26% off, mostly too low, which misses (rev-vdW-DF2 was 26% off, mostly too low, and misses). The 14 free-energy barriers to a layer's decomposition on metals were 51% off, mostly too high, which misses, and is no better than guessing one value for all (rev-vdW-DF2 was 50% off, and misses). The worst was four times too high, in a perfect layer that left its fragments no free site, and 3 more layers gave no value. The 10 chances that a precursor reacts at a collision were 4.2 decades off, too high in 8, which misses, and is no better than guessing one value for all (rev-vdW-DF2 was 4.0 decades off, too high in 8, and misses). About half of those references are our estimates from the dose that saturates a face, whereas the calculation is for its best site. The 12 chances that H₂ or CH₄ reacts at a collision with a metal were 1.6 decades off, too high in 12, which passes (rev-vdW-DF2 was 1.0 decades off, too high in 10, and passes). The 43 full layers' densities were 27% off, which misses. On metals the outcome was right for 42 of 43 molecules that react on heating, and 18 of 27 that leave whole, which misses. Another 5 of its slowest cases hadn't ended. No rate was checked for a precursor of Mo, Ru or Hf, on a native oxide, or for any precursor on a layer. The SiO₂ slab isn't in its lowest form. The values here count from the slab as it was prepared, unless they say otherwise.", "definitions": "Energies are electronic ones, in eV, with no zero-point term. A binding energy, a top and a reaction energy count from the surface and the molecule apart, and are negative where they lie lower. A reaction's top is its highest saddle, or what stands in for one, and its products may lie higher still. Its barrier is that top above the whole molecule's bound state, as it's given. No barrier was searched between that state and the gas or a path's start, so the desorption barrier is taken as the binding's size. A reaction's values are those of the site where its path was followed, and its product may lie lower at another. A table of the fastest reaction's rates takes each method's own fastest at each temperature. A star marks what is bound to the surface, and ·H a molecule or ligand that has taken up a hydrogen.", "rates": {"about": "Rates are by transition-state theory, from each named method's energies on r²SCAN+rVV10's structures, with a value for each temperature. The spread is the range of the methods' logarithms. rev-vdW-DF2 and optB88-vdW are close kin, so their agreement shows little. Gases are ideal, with their translation, rigid rotation, symmetry number and spin. Calculated vibrations are r²SCAN+rVV10's harmonic ones, of the whole molecule and of the surface's light atoms that it engages. A small imaginary one counts as real, and any under 50 cm⁻¹ is raised to that. Estimated vibrations come from a rule of ours, which turns a gas's rigid motions into soft vibrations and is fitted to calculated ones, so their prefactors are only typical ones. On 919 calculated states, most of them outside that fit, it misses the free energy's thermal part by 12% on average (about 13-fold in a rate at 280 °C), and by far more with bulky ligands, so it's shifted to match a like calculated state where there is one. Every site is taken to cover 0.2 nm², to match the calculated one, to ignore its neighbours and to trap each molecule that strikes it while it's empty. Desorption follows from that by detailed balance. “At once” marks a constant over kT/h, about 10¹³ s⁻¹, where this theory fails and no spread is given. A reaction's rate is how fast an unreacted site is converted for good, if that were its only reaction. A product can fall back until its by-product leaves, or until a further step uses it up, which is assumed to take a second. Only the time that a site spends unreacted is counted, so a rate can exceed that step's. A reaction with no barrier, whose product lies below the bound molecule, is taken straight from the gas, with no wait as that molecule, so its rate is an upper limit. An H atom that splits off an arriving molecule on a metal is assumed not to return. The rate includes the wait for a molecule, so it can't exceed the collisions, and methods that all reach that limit may still differ on the barrier. Tunnelling, other conformers and a weakly bound molecule's free gliding are left out, so the spread isn't the whole error. These are single steps on an ideal face, and not rates of growth.", "celsius": [150, 250, 350], "pressures_Pa": {"precursor": 10, "co-reactant": 100}}, "surfaces": {"Pt(111)": {"is": "bare Pt(111)", "work_function_eV": {"r²SCAN+rVV10": 5.82}}, "SiO₂": {"is": "amorphous SiO₂ with 4.1 OH per nm²", "note": "This is one patch of 1.5 nm² of one glass, whose sites differ from each other and from other patches'. It has strained small rings, and hollows about 5 Å deep.", "slab's_band_edges_from_the_vacuum_eV": {"r²SCAN+rVV10": {"highest_filled": -8.15, "lowest_empty": -1.93}, "HSE06-D3(BJ)": {"highest_filled": -9.09, "lowest_empty": -1.75}}}}, "precursor_on_the_clean_surfaces": {"Pt(111)": {"doubts": ["Some of these results are doubtful; see the notes after them."], "whole_molecule": {"shortest_distances_Å": {"its Ru to the face's Pt": 2.5, "its C to the face's Pt": 2.07}, "its_most_stretched_bond": "Ru–C, by 109%", "bader_charge_of_the_bound_molecule_e": 0.52, "binding_energy_eV": {"r²SCAN+rVV10": -2.29, "rev-vdW-DF2": -1.82, "optB88-vdW": -1.82, "spread": "0.47 eV (21%)"}, "vibrations": "calculated"}, "fastest_reaction_by_r²SCAN+rVV10_at_250_C": {"equation": "RuCp₂ → C₁₀H₉Ru* + H*, by C–H scission", "doubts": ["Some of these results are doubtful; see the notes after them."], "sort": "scission of one of its C–H bonds", "lengths_at_its_top_Å": {"C–H, parting": 1.55}, "bader_charge_of_the_gas's_atoms_at_its_end_e": 0.28, "barrier_eV": {"r²SCAN+rVV10": 0.81, "rev-vdW-DF2": 0.92, "optB88-vdW": 1.04, "spread": "0.23 eV (28%)"}, "reaction_energy_eV": {"r²SCAN+rVV10": -2.06, "rev-vdW-DF2": -1.43, "optB88-vdW": -1.32, "spread": "0.74 eV (36%)"}, "vibrations": "calculated and estimated", "log10_prefactor_per_second_at_250_C": 13.7, "notes_on_the_results": {"doubts": ["By r²SCAN+rVV10 at 250 °C its H could return within a second, so its rate holds only if that H is carried off."]}}, "other_reactions": [{"equation": "RuCp₂ → Ru(C₅H₅)* + C₅H₅*", "doubts": ["Some of these results are doubtful; see the notes after them."], "r²SCAN+rVV10": {"reaction_energy_eV": -2.8}, "notes_on_the_results": {"doubts": ["One of its bonds parts where no saddle was located, so its saddle is that of another stage.", "Its reaction energy is that of a lower form of the product, to which no way was calculated."]}}], "notes_on_the_results": {"doubts": ["The bound molecule comes within 2.8 Å of its periodic image, so its energy includes that contact.", "The bound molecule has a bond far longer than in the gas (Ru–C, by 109%), so it's only loosely called whole. Its binding, and the barriers that count from it, are those of a molecule that has already opened or partly come apart.", "The program warned of the electronic state or energy of the bound molecule (unconfirmed nonmagnetic state)."]}}}, "co_reactant_on_the_clean_surface": {"Pt(111)": {"doubts": ["Some of these results are doubtful; see the notes after them."], "whole_molecule": {"shortest_distances_Å": {"its H to the face's Pt": 2.55}, "bader_charge_of_the_bound_molecule_e": -0.01, "binding_energy_eV": {"r²SCAN+rVV10": -0.08, "rev-vdW-DF2": -0.05, "optB88-vdW": -0.07, "spread": "0.03 eV"}, "vibrations": "calculated", "desorption": {"log10_prefactor_per_second_at_250_C": 11.1, "log10_rate_constant_per_second": {"r²SCAN+rVV10": [11.1, 11.1, 11.1], "rev-vdW-DF2": [11.4, 11.4, 11.3], "optB88-vdW": [11.2, 11.2, 11.2], "spread": [0.3, 0.3, 0.2]}}}, "fastest_reaction_by_r²SCAN+rVV10_at_250_C": {"equation": "H₂ → H* + H* (one of its paths)", "doubts": ["Some of these results are doubtful; see the notes after them."], "sort": "a reaction in which its H–H bond parts", "bader_charge_of_the_gas's_atoms_at_its_end_e": -0.01, "reaction_energy_eV": {"r²SCAN+rVV10": -1.05, "rev-vdW-DF2": -0.78, "optB88-vdW": -0.69, "spread": "0.36 eV (34%)"}, "vibrations": "calculated", "notes_on_the_results": {"doubts": ["No barrier was found on the path to its product. By r²SCAN+rVV10 at 250 °C its H could return within a second, so its rate holds only if that H is carried off."]}}, "log10_rate_of_the_fastest_reaction_per_site_per_second": {"r²SCAN+rVV10": [6.3, 6.2, 6.2], "rev-vdW-DF2": [6.3, 6.2, 6.2], "optB88-vdW": [6.3, 6.2, 6.2], "spread": [0.0, 0.0, 0.0]}, "other_reactions": [{"equation": "H₂ → H* + H* (one of its paths)", "doubts": ["Some of these results are doubtful; see the notes after them."], "r²SCAN+rVV10": {"top_eV": -0.06, "reaction_energy_eV": -1.05}, "notes_on_the_results": {"doubts": ["Its saddle is very loose, or another motion's."]}}], "notes_on_the_results": {"doubts": ["The program warned of the electronic state or energy of the bound molecule (unconfirmed nonmagnetic state)."]}}}, "co_reactant_on_what_the_precursor_leaves_at_250_C": {"SiO₂": {"the_fragment": "It's the product of O–H* + RuCp₂ → O–Ru(C₅H₅)* + CpH. The fragment is taken as given. An atom that is called the face's may be the fragment's.", "cell": "1.45 nm², 111 atoms before the gas, 1×1 k-points and 540 eV", "whole_molecule": {"shortest_distances_Å": {"its H to the face's Ru": 1.76}, "its_most_stretched_bond": "H–H, by 13%", "bader_charge_of_the_bound_molecule_e": -0.02, "binding_energy_eV": {"r²SCAN+rVV10": -0.39, "rev-vdW-DF2": -0.32, "optB88-vdW": -0.32, "HSE06-D3(BJ)": -0.38, "ωB97M-V": -0.4, "spread": "0.08 eV (21%)"}, "vibrations": "calculated", "desorption": {"log10_prefactor_per_second_at_250_C": 15.2, "log10_rate_constant_per_second": {"r²SCAN+rVV10": [11.8, 12.4, 12.9], "rev-vdW-DF2": [12.6, "at once", "at once"], "optB88-vdW": [12.6, "at once", "at once"], "HSE06-D3(BJ)": [11.9, 12.5, 13.0], "ωB97M-V": [11.7, 12.3, 12.8], "spread": [0.9, null, null]}}}, "fastest_reaction_by_r²SCAN+rVV10_at_250_C": {"equation": "Ru(C₅H₅)* + H₂ → RuH* + CpH", "doubts": ["Some of these results are doubtful; see the notes after them."], "sort": "transfer of its hydrogen to the fragment's C₅H₅", "lengths_at_its_top_Å": {"H–H, parting": 3.1, "H–C, forming": 1.1, "Ru–H, forming": 1.58}, "barrier_eV": {"r²SCAN+rVV10": 1.33, "rev-vdW-DF2": 1.29, "optB88-vdW": 1.24, "HSE06-D3(BJ)": 1.42, "ωB97M-V": 1.52, "spread": "0.28 eV (21%)"}, "top_eV": {"r²SCAN+rVV10": 0.94, "rev-vdW-DF2": 0.97, "optB88-vdW": 0.92, "HSE06-D3(BJ)": 1.04, "ωB97M-V": 1.13, "spread": "0.21 eV (22%)"}, "reaction_energy_with_the_by_product_in_the_gas_eV": {"r²SCAN+rVV10": 4.0, "rev-vdW-DF2": 4.14, "optB88-vdW": 4.1, "HSE06-D3(BJ)": 3.87, "ωB97M-V": 3.74, "spread": "0.40 eV (10%)"}, "the_same_with_the_product_settled_to_a_lower_form_which_the_rates_do_not_use_eV": {"r²SCAN+rVV10": 2.6, "rev-vdW-DF2": 2.95, "optB88-vdW": 2.92, "HSE06-D3(BJ)": 2.49, "ωB97M-V": 2.49, "spread": "0.46 eV (18%)"}, "desorption_barrier_of_the_by_product_eV": {"r²SCAN+rVV10": 4.0, "rev-vdW-DF2": 4.05, "optB88-vdW": 4.04, "HSE06-D3(BJ)": 3.75, "ωB97M-V": 3.51, "spread": "0.54 eV (14%)"}, "vibrations": "calculated", "log10_prefactor_per_second_at_250_C": 12.4, "notes_on_the_results": {"doubts": ["By r²SCAN+rVV10 at 250 °C its product mostly falls back, so its rate rests on the assumed further step, and would be higher if that is quicker.", "Another proposed path, which might be lower, came to nothing in DFT."]}}, "log10_rate_of_the_fastest_reaction_per_site_per_second": {"r²SCAN+rVV10": [-12.3, -11.9, -11.7], "rev-vdW-DF2": [-13.2, -12.7, -12.3], "optB88-vdW": [-12.9, -12.4, -12.1], "HSE06-D3(BJ)": [-13.6, -12.9, -12.5], "ωB97M-V": [-15.0, -14.1, -13.5], "spread": [2.7, 2.2, 1.8]}, "other_reactions": [{"equation": "Ru(C₅H₅)* + H₂ → RuH(C₅H₅)* + H*, with that H on an atom that held the fragment", "r²SCAN+rVV10": {"top_eV": 0.51, "reaction_energy_eV": 0.4}, "notes_on_the_results": {"doubts": ["At 250 °C its product mostly falls back."]}}]}}, "comparison": {"about": "These are calculated steps on ideal slabs, and no forecast of whether or where a film grows, even where the methods agree. A rule that we built on such steps called 22 of 50 published cases of selective deposition rightly (44%), where always saying “no selectivity” gets 25. What follows comes from the same states as the rates above. The precursor's uptake is how often an empty site gains it for at least a second. Where the bound molecule stays that long, every collision is assumed to count, less any that a calculated saddle before that state turns back. Otherwise it's the collisions times the chance of its likeliest reaction that leaves its central atom there. It has a range where a product can fall back or carry that atom off, or where the whole molecule, if it ignored its neighbours, would fill most sites but leaves within a second, as the further step that uses that state up takes a second or no time. Where r²SCAN+rVV10 has a by-product leave within that second, its calculated exit is the further step, and gives no range.", "log10_of_the_precursor's_uptake_on_Pt(111)_over_that_on_SiO₂": {"r²SCAN+rVV10": ["12.3 to 17.2", 14.6, 12.2], "rev-vdW-DF2": ["13.1 to 17.4", 14.6, 12.2], "optB88-vdW": ["8.4 to 13.1", 11.6, 9.6], "spread": [4.7, 3.0, 2.6]}, "at_250_C": "By r²SCAN+rVV10, on Pt(111) the precursor binds by 2.3 eV and stays, and is assumed to be taken up at every collision, which is an upper limit, as any barrier on its way in is left out. On Pt(111) its bound state already has a bond far longer than in the gas, and so is partly reacted. On SiO₂ the precursor is taken up by reacting (O–H* + RuCp₂ → O–Ru(C₅H₅)* + CpH), at under 10^-10 s⁻¹. Its calculated uptake is at least tenfold faster on Pt(111) by all 3 methods."}, "run_times": {"about": "Measured hours of all the calculations that this pair draws on, most of which other records share. A card is a GPU.", "programs": ["dft", "dft", "PET-MAD-S 1.6.0", "dft-python", "simple-dftd3 1.7"], "r²SCAN+rVV10": {"core_hours": 1282.94, "card_hours": 0.54}, "rev-vdW-DF2": {"core_hours": 58.92}, "optB88-vdW": {"core_hours": 67.81}, "HSE06-D3(BJ)": {"core_hours": 29.04, "card_hours": 0.06}, "ωB97M-V": {"core_hours": 95.82, "card_hours": 0.15}, "searches, and other runs": {"core_hours": 409.04, "card_hours": 0.12}}}